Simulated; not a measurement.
{"formula": "Ti3Zn2In", "space_group": "P4/mmm", "property": "a calculation that gave no result", "of": {"calculation": "magnetocrystalline anisotropy", "settings": {"functional": "r2SCAN", "self-consistent": false}}, "method": {"name": "magnetocrystalline anisotropy, for the crystal as relaxed in r²SCAN", "program": "dft"}, "notes": ["The remaining notes are on the crystal's structure and ground state.", "r²SCAN can give a metal moments that are too large, or that the real one lacks, and can choose the wrong order."], "caution": "The crystal's structure or ground state is in some doubt; see the notes after the results.", "structure": {"cell": {"a": 2.878, "c": 12.069}, "sites": [["Ti", "1a", 0, 0, 0], ["Ti", "2g", 0, 0, 0.3119], ["Zn", "2h", 0.5, 0.5, 0.1576], ["In", "1d", 0.5, 0.5, 0.5]], "relaxed_in": "r²SCAN", "starting_structure": "a calculated one from the Alexandria database"}, "ground_state": {"method": "r²SCAN", "program": "dft", "energy_above_hull_meV_per_atom": 16, "magnetic_order": "antiferromagnetic", "kind_of_order_is_decided_in_this_method": false}, "notes_on_the_results": {"notes": ["The anisotropy is not settled, since the spins' response to spin–orbit coupling could not be solved.", "The remaining notes are on the crystal's structure and ground state.", "The magnetic order is undecided, since the lowest states are too close to rank with confidence."]}, "run_times": {"this_calculation": ["r²SCAN single point with force-theorem magnetic anisotropy, stopped by an error (12 atoms, 196 k-points, spin-polarised): 32 s on 16 vCPUs (AMD EPYC)."]}}